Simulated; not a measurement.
{"formula": "Fe7C3", "space_group": "P6_3mc", "property": "surface energy and work function", "of": {"face": "(1 0 -1 0)", "termination": "Fe, with 2 Fe at 0.20 Å beneath it as cut"}, "method": {"name": "r²SCAN on a slab", "program": "dft", "known_error": "In our r²SCAN tests on four faces of Fe and Ni, work functions were 0.25 to 1.0 eV too low, and Fe's mean surface energy matched measurement; other magnets' are untested."}, "notes": ["The slab was started in the crystal's magnetic order, and no other was tried at the face.", "The surface stress is rough: in our test on one face of a metal, it went from 0.8 to 1.9 N/m with the mesh and the thickness.", "The moments are sizes, for each element's outermost atoms, however deep those lie. Each is within a sphere whose radius is about 0.4 of its atom's shortest bond, so a change in that bond at the face changes the value by that alone.", "The cut breaks 51.9 Fe–Fe (2.49 to 2.69 Å) and 25.9 Fe–C (1.98 to 2.44 Å) bonds per nm², for the two new faces together.", "The slab is bare and stoichiometric. A learned potential (PET-OMat) chose its cut and starting positions, from which r²SCAN relaxed it. A reconstruction may have been missed, and no other thickness was tried.", "The remaining notes are on the crystal's structure and ground state.", "A real form can lie above another if it is made at high pressure or temperature. DFT can also misrank two forms, as r²SCAN puts rutile above anatase, and hcp Co above bcc.", "r²SCAN puts the magnetic metals Cr, Fe and Co too low in energy beside many of their compounds, so one that has been made can seem unstable, most of all where that element is among its competing phases.", "r²SCAN can give a metal moments that are too large, or that the real one lacks, and can choose the wrong order."], "caution": "The crystal's structure or ground state is in some doubt; see the notes after the results.", "structure": {"cell": {"a": 6.839, "c": 4.508}, "sites": [["Fe", "2b", "1/3", "2/3", 0], ["Fe", "6c", 0.1233, 0.8767, 0.1716], ["Fe", "6c", 0.4552, 0.5448, 0.4983], ["C", "6c", 0.1845, 0.8155, 0.7754]], "relaxed_in": "r²SCAN", "starting_structure": "a calculated one from the Materials Project", "slab": {"atoms": 40, "thickness_A": 11.8, "surface_cell": {"a": 4.51, "b": 6.84, "gamma": 90.0}}}, "values": {"surface_energy_J_per_m2": 2.2, "work_function_eV": 4.07, "tensile_surface_stress_averaged_over_directions_N_per_m": 2.6, "outer_atoms_move_out_from_slab_middle_A": {"Fe": -0.08}, "moment_within_spheres_of_topmost_atoms_μB": {"Fe": 2.59}, "their_moment_within_spheres_in_the_crystal_μB": {"Fe": 2.41}}, "ground_state": {"method": "r²SCAN", "program": "dft", "energy_above_hull_meV_per_atom": 200, "magnetic_order": "ferromagnetic"}, "notes_on_the_results": {"notes": ["The remaining notes are on the crystal's structure and ground state.", "Another structure of this formula, one from the Materials Project in space group Pnma, lies 11 meV per atom below the crystal."]}, "run_times": {"this_property": ["The learned potential PET-OMat, first guess at the structure, which DFT may not use (20 atoms): 9 s on 4 vCPUs (Intel Xeon).", "The learned potential PET-OMat, screening and relaxations of candidate slabs, 5 runs: from 32 s (at most 96 atoms, 1 face) to 2.2 min (at most 96 atoms, 5 faces) on 16 vCPUs, summing to 7.3 min.", "r²SCAN relaxation in a fixed cell, 3 runs (spin-polarised, cell with vacuum, 6 steps): from 98 s (40 atoms, 48 k-points) to 6.5 min (60 atoms, 36 k-points) on 16 vCPUs, summing to 10 min.", "r²SCAN single point, 3 runs (spin-polarised, cell with vacuum): from 2.4 min to 4.8 min (both of those: 60 atoms, 64 k-points) on 16 vCPUs, summing to 10 min.", "r²SCAN single point, 2 runs (20 atoms, spin-polarised): 26 s (960 k-points) and 1.7 min (1,056 k-points) on 16 vCPUs (AMD EPYC).", "r²SCAN single point (20 atoms, 1,216 k-points, spin-polarised): 8 s on one H100 GPU.", "Together these used 8.0 vCPU-hours and 8 s of an H100.", "These runs were for 3 cuts of its faces together."]}}